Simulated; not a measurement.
{"material": "amorphous La₆₇Mg₂₃Hf₁₀ oxide", "nominal_atomic_percent": {"Hf": 4.11, "La": 27.52, "Mg": 9.45, "O": 58.93}, "how_its_cells_were_made": "The learned potential PET-MAD-S 1.6 cooled 6 melts of about 102 atoms (starting temperature 3300 to 3800 K) at 72 to 83 K/ps, with its pressure corrected to DFT's, to 45% of their starting temperature, and then to 300 K in a few ps. VASP, in r²SCAN+rVV10 without spin, then relaxed each glass's atoms and volume at 0 K. Springs kept the hot anions from pairing. So fast a quench leaves more disorder than a real glass has, and the composition may really crystallise or unmix.", "cell": "Number 2 of 6. One cell's values scatter about the glass's.", "atoms_in_the_cell": {"Hf": 4, "La": 28, "Mg": 9, "O": 59}, "structure": {"method": "A learned potential's quench, last relaxed in r²SCAN+rVV10 by our DFT code.", "cubic_cell_side_angstrom": 11.576, "positions_angstrom": {"Hf": [[4.36, 7.82, 7.64], [9.32, 3.76, 6.15], [3.15, 2.71, 8.2], [6.28, 4.91, 8.94]], "La": [[0.83, 8.77, 7.66], [9.44, 5.61, 0.24], [0.72, 5.21, 7.49], [0.31, 1.26, 7.42], [6.27, 9.75, 4.84], [7.61, 5.24, 3.47], [5.02, 10.66, 1.47], [9.14, 6.86, 7.85], [4.68, 11.31, 8.4], [11.17, 6.53, 4.33], [2.94, 5.12, 10.41], [2.83, 8.3, 4.34], [8.72, 2.65, 9.14], [0.71, 9.04, 1.6], [6.07, 2.56, 6.2], [3.2, 8.83, 10.63], [7.73, 1.04, 3.36], [6.86, 7.98, 10.4], [3.79, 5.1, 5.21], [9.95, 1.29, 0.66], [5.55, 2.74, 0.36], [8.65, 10.81, 7.39], [5.03, 6.31, 1.42], [3.39, 0.6, 4.48], [11.02, 11.22, 3.98], [8.52, 8.78, 1.97], [2.5, 0.92, 11.23], [10.17, 9.86, 10.44]], "Mg": [[1.37, 3.08, 4.81], [9.11, 8.65, 5.08], [6.69, 6.86, 5.87], [7.23, 11.56, 10.96], [10.82, 3.52, 3.17], [1.57, 5.57, 1.62], [0.42, 7.14, 10.68], [0.16, 3.53, 10.69], [2.95, 3.17, 2.37]], "O": [[4.06, 1.45, 6.84], [3.75, 1.45, 1.71], [1.72, 6.62, 5.75], [6.12, 6.66, 7.84], [2.06, 3.48, 6.63], [6.24, 4.27, 1.9], [9.63, 1.78, 7.0], [11.11, 3.94, 5.19], [5.06, 8.53, 0.49], [7.55, 6.83, 1.05], [10.65, 8.01, 6.25], [1.16, 7.13, 2.79], [4.85, 7.72, 5.69], [6.71, 0.48, 7.64], [4.63, 4.09, 7.86], [5.82, 0.75, 4.63], [8.85, 10.75, 4.95], [7.55, 3.93, 7.48], [1.16, 3.9, 2.9], [3.38, 2.95, 4.26], [2.39, 0.83, 8.8], [6.98, 10.39, 2.76], [1.4, 10.14, 3.64], [10.54, 10.69, 1.42], [9.81, 3.38, 11.06], [7.83, 9.78, 11.5], [10.21, 4.35, 7.91], [1.01, 1.12, 5.21], [0.87, 9.12, 10.1], [11.34, 6.93, 8.83], [3.19, 9.45, 7.1], [1.41, 3.63, 9.14], [5.13, 9.01, 9.03], [5.21, 0.03, 10.72], [8.01, 5.84, 9.75], [2.66, 10.35, 0.67], [7.32, 1.19, 1.0], [7.7, 8.65, 6.5], [11.08, 10.76, 7.81], [0.46, 1.75, 11.41], [2.85, 6.93, 8.59], [9.83, 5.11, 2.6], [8.03, 3.03, 4.71], [3.75, 2.79, 10.2], [10.46, 7.84, 0.24], [7.49, 7.71, 4.01], [10.13, 1.69, 2.95], [6.01, 5.04, 5.21], [2.27, 7.12, 0.15], [8.97, 0.42, 10.04], [5.21, 5.77, 10.48], [6.69, 3.21, 9.99], [3.32, 4.54, 1.04], [8.9, 5.73, 5.65], [8.76, 8.88, 9.03], [0.45, 5.27, 11.47], [3.85, 6.44, 3.35], [10.35, 8.62, 3.49], [4.26, 10.08, 3.69]]}}, "density": {"method": "The volume that VASP's r²SCAN+rVV10 gave after the learned potential's quench.", "known_error": "It was 4% from the measured density (root mean square) in 45 oxide glasses and dense films.", "g_per_cm3": 6.17}, "thermal_conductivity": {"method": "Calculated by the harmonic theory of Allen and Feldman, in r²SCAN+rVV10 without spin, by our plane-wave PAW DFT code. That relaxed the cell's atoms again at its volume, to 0.003 eV/Å, and found its force constants by perturbation theory, at 500 eV and Γ. They were interpolated to 4×4×4 wavevectors, with the long-ranged forces of the Born charges. A mode's diffusivity sums its couplings to the others by the heat flux, and we gave that sum's delta function a Gaussian's standard deviation of 0.89 meV, which is four spacings of the lower half of the modes. The modes have Bose–Einstein statistics, and the structure is frozen at every temperature. Anharmonicity, the long free paths of sound waves, any electrons' heat and a film's interfaces are left out.", "known_error": "It usually reads low, and it failed its check on films. For about 55 bulk oxide glasses at room temperature, it gave a median 0.8 of the measured value, and 0.65 to 1.1 for eight in ten. About a quarter of those were measured as diffusivities, which we multiplied by our own heat capacities. For 19 oxide and nitride films the median was 0.8 too, but that range was 0.5 to 1.6, and it predicted the changes between one laboratory's films no better than assuming none. In–Zn and In–Ga–Zn oxides read 0.45 to 0.75, and no oxide of Hf or Zr could be checked. Other temperatures are nearly unchecked, and the cold values can be much lower still, as Si₃N₄'s was at 100 K.", "at_300_k_w_per_m_k": 0.778, "along_x_y_and_z_at_300_k_w_per_m_k": [0.817, 0.723, 0.793], "by_temperature_w_per_m_k": {"100 K": 0.434, "150 K": 0.577, "200 K": 0.673, "250 K": 0.736, "300 K": 0.778, "400 K": 0.827, "500 K": 0.852, "600 K": 0.867}}, "dielectric_response": {"method": "Perturbation theory in r²SCAN+rVV10 by our DFT code, on a shifted 2×2×2 mesh, with the ions' part from the harmonic modes at Γ. One soft mode can dominate that part in a cell.", "known_error": "These weren't themselves checked against measurements. In 356 oxide cells both constants were a median 2% above those of a method in VASP, whose static constant erred by about 25% against measured oxides. That one was 1.6 to 1.8 times too high for five of nine films with much La or Zr, and only 0.4 to 0.6 of the four highest measured constants, those of Nb₂O₅, SrTa₂O₆, LaLuO₃ and a bismuth borate.", "electronic_dielectric_constant": 4.14, "static_dielectric_constant": 24.9, "mean_born_charges_e": {"Hf": 4.72, "La": 4.05, "Mg": 2.0, "O": -2.55}}, "run_times": ["r²SCAN+rVV10 relaxation, perturbation theory with a field and Allen–Feldman sums in our DFT code (100 atoms): 733 s on 16 vCPUs (AMD EPYC)."]}